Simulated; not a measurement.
{"formula": "La3Al2VO9", "space_group": "C2/m", "property": "altermagnetism and spin splitting", "method": {"name": "r²SCAN+U (U = 1 eV on V)", "program": "dft", "known_error": "Its classing of a given order agreed with a second analysis for all 137 antiferromagnets in our tests, so it is as sure as the calculated order and structure."}, "notes": ["The remaining notes are on the crystal's structure and ground state.", "In our tests on oxides, the gap in r²SCAN with a U missed measured ones by 0.5 eV on average, and was about as often too wide as too narrow.", "r²SCAN+U can choose the wrong magnetic order, or give one to a crystal that really has none.", "With a U, an order of the d orbitals can distort a crystal far more than it really does."], "structure": {"cell": {"a": 9.41, "b": 5.389, "c": 6.648, "beta": 90.85}, "sites": [["La", "2a", 0, 0, 0], ["La", "4i", 0.3326, 0, 0.6675], ["Al", "4i", 0.3343, 0, 0.1617], ["V", "2c", 0, 0, 0.5], ["O", "2b", 0, 0.5, 0], ["O", "4e", 0.25, 0.25, 0], ["O", "4i", 0.1765, 0, 0.3308], ["O", "8j", 0.0805, 0.2552, 0.6753]], "relaxed_in": "r²SCAN+U (U = 1 eV on V)", "starting_structure": "a calculated one from the Alexandria database"}, "values": {"is_altermagnet": false, "largest_spin_moment_within_a_sphere_μB": 1.45}, "ground_state": {"method": "r²SCAN+U", "program": "dft", "energy_above_hull_meV_per_atom": 24, "magnetic_order": "antiferromagnetic"}, "notes_on_the_results": {"notes": ["In the calculated order, spins are parallel out to 5.39 Å, and opposed in all of the V–V pairs at 5.42 Å and in all at 6.65 Å. The real crystal's pattern can be another.", "It isn't an altermagnet, since a translation takes one spin's atoms to the other's, which makes the two spins' bands the same at every k-point. None of the orders that were searched is one.", "The remaining notes are on the crystal's structure and ground state.", "The crystal's relaxation began in space group P-3m1 with 15 atoms in the primitive cell, and didn't keep that symmetry."]}}